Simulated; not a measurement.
{"formula": "KAgTiF6", "space_group": "P312", "property": "band gap", "method": {"name": "HSE06, without phonons or spin–orbit coupling, but for the values that name the coupling", "program": "dft"}, "notes": ["HSE06's band edges were sought on its k-mesh, at points where the ground state's bands lie at or near their edges, and where its own levels pointed to a narrower gap. So a place that symmetry doesn't fix is usually taken from those bands, and is only rough.", "The change that spin–orbit coupling makes to the gap is from HSE06 made self-consistent with it.", "Coordinates of k are in the reciprocal axes of the conventional cell."], "values": {"band_gap_eV": 4.62, "gap_type": "indirect, but nearly direct", "valence_top_at": "A", "conduction_bottom_at": "Γ", "least_direct_gap_eV": 4.64, "least_direct_gap_at": "near k = (0, 0, 0.2)", "band_gap_with_spin_orbit_eV": 4.5, "least_direct_gap_with_spin_orbit_eV": 4.53}, "structure": {"cell": {"a": 5.915, "c": 5.112}, "sites": [["K", "1a", 0, 0, 0], ["Ag", "1d", "1/3", "2/3", 0.5], ["Ti", "1f", "2/3", "1/3", 0.5], ["F", "6l", 0.4071, 0.0698, 0.7081]], "relaxed_in": "r²SCAN", "starting_structure": "a calculated one from the Alexandria database"}, "ground_state": {"method": "r²SCAN", "program": "dft", "energy_above_hull_meV_per_atom": 31, "band_gap_eV": 2.94, "magnetic_order": "none"}, "notes_on_the_results": {"on_the_method": {"known_error": "In our tests on ten ionic halides to which it gave 4 to 6 eV, HSE06 was 1.1 to 2.6 eV narrower than the measured band gap."}}, "run_times": {"this_property": ["HSE06 single point with band energies (9 atoms, 80 k-points, bands at 3 k-points): 26 s on 16 vCPUs (Intel Xeon).", "r²SCAN+SOC single point with band energies (9 atoms, 4×4×4 k-mesh, with a search for the band edges over many further k-points): 10 s on 16 vCPUs (Intel Xeon).", "HSE06+SOC single point with band energies (9 atoms, 80 k-points, bands at 1 k-point): 90 s on 16 vCPUs (AMD EPYC).", "Together these used 34 vCPU-minutes."]}}